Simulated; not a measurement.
{"formula": "Mg3Pd", "space_group": "P6_3cm", "property": "phonon-limited electrical resistivity", "method": {"name": "Harmonic phonons and their coupling to the electrons by linear response in r²SCAN, without spin–orbit coupling, and then the Boltzmann equation, whose result our own script scales to the converged plasma energy", "program": "dft", "known_error": "In our tests it gave 0.35 to 1.6 times the measured resistivities of 37 compounds, and typically 0.85 times."}, "notes": ["The mesh of phonons stands for a supercell 16 Å wide. The electrons' smearing of 0.4 eV, with which the phonons were calculated, can hide a weak charge-density wave. For the sums over the Fermi surface, the phonons and their coupling were interpolated onto a much denser mesh.", "The resistivity that is given without an axis is the inverse of the conductivity's mean over directions, the mean free path is a mean too, and the plasma energy a root mean square.", "The mean free path isn't scaled to the converged plasma energy, and its convergence with the mesh for the Fermi surface wasn't checked. With an eighth of the points on the mesh for the Fermi surface, the resistivity comes out within 1%, and the wire's differs by under 1%. The full mesh's density of states is within 3% of the converged one. The phonons' own mesh wasn't refined.", "In our tests on 20 superconductors, λ in r²SCAN was typically 1.5 times the value inferred from experiment."], "structure": {"cell": {"a": 7.957, "c": 8.398}, "sites": [["Mg", "2a", 0, 0, 0], ["Mg", "4b", "1/3", "2/3", 0.1222], ["Mg", "6c", 0.2795, 0, 0.243], ["Mg", "6c", 0.3771, 0, 0.9003], ["Pd", "6c", 0.3279, 0, 0.5721]], "relaxed_in": "r²SCAN", "starting_structure": "a measured one from the Crystallography Open Database"}, "values": {"resistivity_300K_microohm_cm": 13, "resistivity_by_axis_300K_microohm_cm": {"a": 13, "c": 13}, "resistivity_rise_300K_percent_per_K": 0.36, "resistivity_77K_microohm_cm": 2.3, "resistivity_of_8nm_wire_along_best_of_three_axes_300K_microohm_cm": 23, "current_weighted_mean_free_path_300K_nm": 11, "drude_lifetime_300K_fs": 13, "electronic_thermal_conductivity_by_wiedemann_franz_300K_W_per_m_K": 55, "plasma_energy_eV": 5.4, "plasma_energy_by_axis_eV": {"a": 5.3, "c": 5.5}, "root_mean_square_fermi_speed_1e6_m_per_s": 0.72, "states_of_both_spins_at_fermi_level_per_eV_per_atom": 0.42, "electron_phonon_coupling_lambda": 0.35, "transport_electron_phonon_coupling": 0.34, "phonon_energy_below_which_half_of_the_transport_coupling_lies_meV": 12, "phonon_energy_below_which_half_of_the_resistivity_at_77K_lies_meV": 9.3}, "ground_state": {"method": "r²SCAN", "program": "dft", "energy_above_hull_meV_per_atom": 3, "magnetic_order": "none"}, "notes_on_the_results": {"notes": ["In μΩ cm, the resistivity is 1207 times the transport coupling, λ_tr, over the square of the plasma energy in eV, times 0.96 for how fully 300 K excites the phonons, and times 1.00 for the rest: the current favours the states that scatter least, and the bands change within kT of the Fermi level. The rise with temperature and the value at 77 K are by Ziman's formula, which at 77 K lay 10 to 80% above the full Boltzmann equation in our tests.", "The wire is a square one along c, the best of three directions at right angles, whose walls scatter every electron diffusely. Wires in other directions may differ: in our two tests on cubic metals, they gave up to 7% more in NiAl, and about twice as much in ReO₃."]}, "run_times": {"this_property": ["r²SCAN single point (24 atoms, 3×3×3 k-mesh): 17 s on 4 vCPUs (AMD EPYC).", "r²SCAN single point (24 atoms, 294 k-points): 18 s on 16 vCPUs (AMD EPYC).", "r²SCAN relaxation, 2 runs (24 atoms, 4 steps): 19 s (5×5×5 k-mesh) and 24 s (294 k-points) on 16 vCPUs (AMD EPYC).", "r²SCAN DFPT electron–phonon coupling with its ground state, Boltzmann resistivity and Eliashberg equations (24 atoms, 4×4×4 k-mesh, 2×2×2 q-mesh, 10×10×10 fine k- and q-mesh): 27 min on 60 vCPUs (Intel Xeon).", "Together these used 27 vCPU-hours."]}}